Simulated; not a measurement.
{"formula": "AuTe2Br", "space_group": "Cm", "property": "Mössbauer parameters", "of": {"nucleus": "197Au"}, "method": {"name": "r²SCAN+rVV10", "program": "dft", "known_error": "Those of linear gold(I) were 11 to 38% too small, and those of square-planar gold(III) up to 1.9 mm/s off, most of all where the measured one is near zero."}, "notes": ["Spin–orbit coupling is left out, which can move the gradients at and beside Au and Te. In our tests it moved some heavy elements' by next to nothing, and Bi's in Bi₂Se₃ by over half."], "values": {"sites": {"Au": {"isomer_shift_mm_per_s": null, "quadrupole_splitting_mm_per_s": 2.89, "Vzz_1e21_V_per_m2": 27.0, "asymmetry": 0.24, "Vzz_axis": "at 89° to its shortest bond (to Te)"}}}, "structure": {"cell": {"a": 12.896, "b": 4, "c": 4.809, "beta": 105.98}, "sites": [["Au", "2a", 0, 0, 0], ["Te", "2a", 0.4136, 0, 0.6335], ["Te", "2a", 0.5864, 0, 0.3626], ["Br", "2a", 0.2375, 0, 0.9171]], "relaxed_in": "r²SCAN+rVV10", "starting_structure": "a calculated one from the Open Quantum Materials Database"}, "ground_state": {"method": "r²SCAN+rVV10", "program": "dft", "energy_above_hull_meV_per_atom": 18, "magnetic_order": "none"}, "notes_on_the_results": {"notes": ["The parameters are for atoms at rest. Velocities are for the γ ray of 77.3 keV. The splitting has the sign of eQVzz, for the ground level's tabulated quadrupole moment Q of +547 mb (Stone, IAEA, INDC(NDS)-0833, 2021).", "At Au the isomer shift comes out as +2.18 mm/s.", "By Löwdin's projections in the DFT code, Au's d orbitals hold 9.58 electrons, and dxy + dx²−y² − (dxz + dyz)/2 − dz² is −0.28, with z along the axis of Vzz. These counts move charge from anions to cations, so they compare only between sites with like neighbours, and to about 0.03 electron. A positive imbalance makes Vzz more positive, but uneven p orbitals, which aren't counted, often outweigh it.", "The isomer shift is against a source in Pt, from the density at the nucleus by a straight line that is fitted to the measured shifts of 12 sites. It misses those by nearly a fifth of their range, so the shift isn't given as a value.", "The remaining notes are on the crystal's structure and ground state.", "The crystal lies 18 meV per atom above another structure of this formula, one built by analogy with a form of AuTe₂Cl, in space group Cmcm."]}, "run_times": {"this_property": ["r²SCAN+rVV10 single point with electric field gradients (4 atoms, 9,720 k-points): 2.9 min on 16 vCPUs (Intel Xeon).", "r²SCAN+rVV10 single point with electric field gradients on a coarser k-mesh as a check (4 atoms, 3,600 k-points): 6.0 min on 4 vCPUs (Intel Xeon).", "r²SCAN+rVV10 single point (4 atoms, 1,944 k-points): 15 s on 16 vCPUs (AMD EPYC).", "Together these used 75 vCPU-minutes."]}}